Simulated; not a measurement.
{"formula": "SrAmVO4", "space_group": "I4mm", "property": "Bader charges", "method": {"name": "r²SCAN+U (U = 1 eV on V), with Bader's analysis of the density", "program": "our DFT code", "known_error": "In our tests on over 100 crystals, our DFT code's and VASP's mean charges of an element differed by 0.01 e in the median, and by about 0.3 e at most, in perchlorates, where our DFT code's match a calculation with all the electrons."}, "notes": ["Sites are numbered by element in the order of the structure's list, and are given only where an element's atoms differ by 0.05 e or more.", "A Bader charge is not an oxidation state: in a salt it's usually smaller, and in an alloy it also counts how the atoms share the space.", "Our own script averages the atoms' charges, and gives any maximum of the density on a bond between two like atoms of a non-metal or metalloid to those atoms.", "Electrons between the atoms, as in an electride, count as an atom's unless the density has a maximum there.", "The values leave out spin–orbit coupling.", "The remaining notes are on the crystal's structure and ground state.", "Nearly all the compounds of Am from which the hull is built are copies of like elements' compounds, so a missing competing phase is likelier than usual.", "A partly filled 5f shell has several states in r²SCAN, and a calculation can end in one that is up to 0.1 eV per atom above the lowest, with another gap and another ranking of the magnetic orders. In our tests against measurement, r²SCAN bound trivalent americium too weakly, by about 0.8 eV for each Am atom, and tetravalent by 0.4. So it can make americium divalent where it really isn't.", "The ground state's moments on americium are the spins alone, without the orbital moments that spin–orbit coupling brings. In trivalent americium, the usual kind, the orbital moment cancels the spin, so americium may really have no moment.", "r²SCAN puts the filled 5f levels of americium too high and the empty ones too low, which can close a gap, and then makes its magnetic order unreliable.", "r²SCAN+U can choose the wrong magnetic order, or give one to a crystal that really has none."], "caution": "The crystal's structure or ground state is in some doubt; see the notes after the results.", "structure": {"cell": {"a": 3.818, "c": 12.549}, "sites": [["Sr", "2a", 0, 0, 0], ["Am", "2a", 0, 0, 0.2901], ["V", "2a", 0, 0, 0.6433], ["O", "2a", 0, 0, 0.477], ["O", "2a", 0, 0, 0.8076], ["O", "4b", 0, 0.5, 0.1494]], "relaxed_in": "r²SCAN+U (U = 1 eV on V)", "starting_structure": "a calculated one, made by putting other elements into a structure from the Materials Project or the Crystallography Open Database, with its cell estimated from like compounds, by learned potentials and a fit to DFT's volumes"}, "values": {"mean_charges_e": {"Sr": 1.58, "Am": 1.86, "V": 2.0, "O": -1.36}, "charges_of_unlike_sites_e": {"O1": -1.42, "O2": -1.39, "O3": -1.31}, "mean_basin_volumes_Å3": {"Sr": 15.7, "Am": 18.5, "V": 7.1, "O": 12.6}}, "ground_state": {"method": "r²SCAN+U", "program": "our DFT code", "energy_above_hull_meV_per_atom": 6, "magnetic_order": "ferromagnetic"}, "notes_on_the_results": {"notes": ["The remaining notes are on the crystal's structure and ground state.", "The V ions lie on a symmetry axis and, by a rough count from the net moment, may have their d level partly filled. Uniform strains that split it led to no clearly lower state, but no run started from a Jahn–Teller distortion that alternates from ion to ion. So r²SCAN+U could have missed a gap that needs such a distortion, or an order of the orbitals or charges.", "The crystal comes out as a metal with its U, which suits insulators: a U favours moments, and an order of charges or orbitals that would open a gap can be missed."]}, "run_times": {"this_property": ["Our DFT code, r²SCAN+U single point with Bader charges (7 atoms, 1,176 k-points, spin-polarised): 2.0 min on 4 vCPUs (Intel Xeon)."]}}